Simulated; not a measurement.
{"series": "Exchange of H in SiH2Z2 with HF, in the gas", "what_changes": "the ligand Z, which stays", "about": "These values are gathered from the members' own records, and the series may have further members that aren't given here. A pair of members is compared in the methods that have both. The methods disagree on it if two put it in opposite orders, each by more than any stated margin, and it's otherwise too close to tell if one is within that margin. Signs are counted likewise. A percentage is null where the mean size is within the margin. Agreement between methods doesn't show that they're right.", "quantities": [{"quantity": "the reaction's enthalpy at 298 K, in kJ/mol", "methods_and_checks": ["Single points, in Gaussian bases, on PBE0-D3(BJ) structures, with shared vibrational and spin–orbit terms. CCSD(T) is in a triple-zeta basis, with MP2's correction to quadruple zeta. A member may never have been made. The check that follows covers only the members that are marked as within it. On 30 measured exchange enthalpies (nearly all the mean, per ligand, of replacing all of a centre's halides, methyls or hydrides with HF or water), ωB97M-V is off by a mean of 5 kJ/mol (11%), and passes the marks that were set beforehand."], "members": [{"member": "SiH2Me2 (Z = Me)", "note": "It's within the check.", "ωB97M-V": -134.1, "PBE0-D3(BJ)": -123.6, "r²SCAN-D4": -139.5, "ωB97M(2)": -132.3, "CCSD(T)": -133.5}, {"member": "SiH2(SiH3)2 (Z = SiH3, silyl)", "note": "It's within the check.", "ωB97M-V": -96.2, "PBE0-D3(BJ)": -85.9, "r²SCAN-D4": -100.4, "ωB97M(2)": -94.3, "CCSD(T)": -95.1}, {"member": "SiH2Cl2 (Z = Cl)", "note": "It's within the check.", "ωB97M-V": -131.0, "PBE0-D3(BJ)": -120.5, "r²SCAN-D4": -138.0, "ωB97M(2)": -129.9, "CCSD(T)": -131.6}, {"member": "SiH2Br2 (Z = Br)", "note": "It's within the check.", "ωB97M-V": -125.8, "PBE0-D3(BJ)": -114.8, "r²SCAN-D4": -132.5, "ωB97M(2)": -124.5, "CCSD(T)": -125.8}, {"member": "SiH2I2 (Z = I)", "note": "It's within the check.", "ωB97M-V": -118.6, "PBE0-D3(BJ)": -107.6, "r²SCAN-D4": -125.1, "ωB97M(2)": -117.2, "CCSD(T)": -117.8}, {"member": "SiH2(NHtBu)2 (Z = NHtBu, tert-butylamido)", "note": "It's within the check.", "ωB97M-V": -149.9, "PBE0-D3(BJ)": -139.2, "r²SCAN-D4": -156.5, "ωB97M(2)": -148.2, "CCSD(T)": -150.1}, {"member": "SiH2(NMe2)2 (Z = NMe2, dimethylamido)", "note": "It's within the check.", "ωB97M-V": -152.3, "PBE0-D3(BJ)": -141.1, "r²SCAN-D4": -157.8, "ωB97M(2)": -150.6, "CCSD(T)": -152.6}, {"member": "SiH2(NEt2)2 (Z = NEt2, diethylamido)", "note": "It's within the check.", "ωB97M-V": -150.4, "PBE0-D3(BJ)": -139.4, "r²SCAN-D4": -156.4, "ωB97M(2)": -148.7, "CCSD(T)": -150.7}], "agreement": {"margin": 4.0, "all methods": {"on_each_member's_sign": {"agree": 8, "disagree": 0}, "on_each_pair's_order": {"agree": 24, "disagree": 0, "too_close_to_tell": 4}}, "PBE0-D3(BJ) against ωB97M-V": {"on_each_member's_sign": {"agree": 8, "disagree": 0}, "on_each_pair's_order": {"agree": 24, "disagree": 0, "too_close_to_tell": 4}, "mean_difference": 10.8, "mean_absolute_difference_as_percent_of_the_mean_size": 8.1, "mean_absolute_difference_in_changes_between_members_as_percent_of_their_mean_size": 1.7}, "r²SCAN-D4 against ωB97M-V": {"on_each_member's_sign": {"agree": 8, "disagree": 0}, "on_each_pair's_order": {"agree": 24, "disagree": 0, "too_close_to_tell": 4}, "mean_difference": -5.99, "mean_absolute_difference_as_percent_of_the_mean_size": 4.5, "mean_absolute_difference_in_changes_between_members_as_percent_of_their_mean_size": 4.8}, "ωB97M(2) against ωB97M-V": {"on_each_member's_sign": {"agree": 8, "disagree": 0}, "on_each_pair's_order": {"agree": 24, "disagree": 0, "too_close_to_tell": 4}, "mean_difference": 1.58, "mean_absolute_difference_as_percent_of_the_mean_size": 1.2, "mean_absolute_difference_in_changes_between_members_as_percent_of_their_mean_size": 1.4}, "CCSD(T) against ωB97M-V": {"on_each_member's_sign": {"agree": 8, "disagree": 0}, "on_each_pair's_order": {"agree": 24, "disagree": 0, "too_close_to_tell": 4}, "mean_difference": 0.138, "mean_absolute_difference_as_percent_of_the_mean_size": 0.4, "mean_absolute_difference_in_changes_between_members_as_percent_of_their_mean_size": 3.2}}}, {"quantity": "the saddle point's enthalpy over the separate reactants at 298 K, in kJ/mol", "methods_and_checks": ["Single points, in Gaussian bases, on PBE0-D3(BJ) structures, with shared vibrational and spin–orbit terms. CCSD(T) is in a triple-zeta basis, with MP2's correction to quadruple zeta. A member may never have been made. The check that follows covers only the members that are marked as within it. A check on 9 measured activation energies (of β-hydride elimination from alkyls of B, Al and Ga, and of the decay of SiH4, Si2H6 and GeH4) missed its marks, as only 5 gave a saddle in PBE0. With ωB97M-V added for such saddles, 9 of the same cases give one, and ωB97M-V is off by a mean of 10 kJ/mol (6.3%), and most on Si2H6, whose saddle lies under its products. Its changes between like molecules are 83% off, and too few are clear for a verdict. Any complex of the two reactants isn't calculated here. Where a Lewis acid meets a base such as NH3 or H2O, the barrier from their complex can be higher by 100 kJ/mol or more."], "members": [{"member": "SiH2Me2 (Z = Me)", "ωB97M-V": 112.2, "PBE0-D3(BJ)": 108.0, "r²SCAN-D4": 95.6, "ωB97M(2)": 119.8, "CCSD(T)": 126.1}, {"member": "SiH2(SiH3)2 (Z = SiH3, silyl)", "ωB97M-V": 128.7, "PBE0-D3(BJ)": 125.6, "r²SCAN-D4": 114.4, "ωB97M(2)": 135.8, "CCSD(T)": 143.2}, {"member": "SiH2Cl2 (Z = Cl)", "ωB97M-V": 122.5, "PBE0-D3(BJ)": 116.6, "r²SCAN-D4": 104.8, "ωB97M(2)": 130.0, "CCSD(T)": 135.7}, {"member": "SiH2Br2 (Z = Br)", "ωB97M-V": 125.1, "PBE0-D3(BJ)": 119.0, "r²SCAN-D4": 107.2, "ωB97M(2)": 132.5, "CCSD(T)": 137.7}, {"member": "SiH2I2 (Z = I)", "ωB97M-V": 128.4, "PBE0-D3(BJ)": 122.0, "r²SCAN-D4": 110.4, "ωB97M(2)": 135.7, "CCSD(T)": 140.6}, {"member": "SiH2(NHtBu)2 (Z = NHtBu, tert-butylamido)", "ωB97M-V": 103.9, "PBE0-D3(BJ)": 98.4, "r²SCAN-D4": 86.4, "ωB97M(2)": 110.2, "CCSD(T)": 115.6}, {"member": "SiH2(NMe2)2 (Z = NMe2, dimethylamido)", "ωB97M-V": 95.5, "PBE0-D3(BJ)": 89.8, "r²SCAN-D4": 81.1, "ωB97M(2)": 101.0, "CCSD(T)": 106.4}, {"member": "SiH2(NEt2)2 (Z = NEt2, diethylamido)", "ωB97M-V": 95.2, "PBE0-D3(BJ)": 89.8, "r²SCAN-D4": 80.8, "ωB97M(2)": 100.6, "CCSD(T)": 106.0}], "agreement": {"margin": 4.0, "all methods": {"on_each_member's_sign": {"agree": 8, "disagree": 0}, "on_each_pair's_order": {"agree": 23, "disagree": 0, "too_close_to_tell": 5}}, "PBE0-D3(BJ) against ωB97M-V": {"on_each_member's_sign": {"agree": 8, "disagree": 0}, "on_each_pair's_order": {"agree": 23, "disagree": 0, "too_close_to_tell": 5}, "mean_difference": -5.29, "mean_absolute_difference_as_percent_of_the_mean_size": 4.6, "mean_absolute_difference_in_changes_between_members_as_percent_of_their_mean_size": 7.3}, "r²SCAN-D4 against ωB97M-V": {"on_each_member's_sign": {"agree": 8, "disagree": 0}, "on_each_pair's_order": {"agree": 23, "disagree": 0, "too_close_to_tell": 5}, "mean_difference": -16.4, "mean_absolute_difference_as_percent_of_the_mean_size": 14.3, "mean_absolute_difference_in_changes_between_members_as_percent_of_their_mean_size": 11.5}, "ωB97M(2) against ωB97M-V": {"on_each_member's_sign": {"agree": 8, "disagree": 0}, "on_each_pair's_order": {"agree": 23, "disagree": 0, "too_close_to_tell": 5}, "mean_difference": 6.76, "mean_absolute_difference_as_percent_of_the_mean_size": 5.9, "mean_absolute_difference_in_changes_between_members_as_percent_of_their_mean_size": 6.1}, "CCSD(T) against ωB97M-V": {"on_each_member's_sign": {"agree": 8, "disagree": 0}, "on_each_pair's_order": {"agree": 23, "disagree": 0, "too_close_to_tell": 5}, "mean_difference": 12.5, "mean_absolute_difference_as_percent_of_the_mean_size": 10.9, "mean_absolute_difference_in_changes_between_members_as_percent_of_their_mean_size": 9.7}}}]}